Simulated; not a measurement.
{"formula": "VRh2Pt8", "space_group": "C2/m", "property": "relaxed structure and formation energy", "method": {"name": "r²SCAN", "program": "dft", "known_error": "On magnetic metals in our tests, it missed measured formation enthalpies by 0.08 eV per atom and volumes by 2% on average. Its competing phases and elements may have used any of our builds. Put on one zero, their energies agreed within 0.13 meV per atom in nine of ten, but about one magnetic run in fifty ended in another state."}, "notes": ["A learned potential took the relaxation's first steps, and DFT finished it. No distortion of lower symmetry was looked for, except any that an order of spins or orbitals brings, so the crystal may be unstable against one.", "The values with spin–orbit coupling rest on a further run, with no atom moved and the spins started along c. All the others leave it out.", "The hull is built from a list of measured and predicted phases of these elements, in the same method. Most of those were relaxed by a learned potential and then loosely by DFT, which in a few left the potential's cell as it was.", "In our tests the cohesive energies of 22 transition metals missed by 0.4 eV per atom on average, and a compound carries its elements' errors in proportion.", "The states at the Fermi level are averaged over about 0.1 eV.", "A label such as Pt1 counts that element's sites, in the structure's order.", "The formation energy is relative to bcc V, fcc Rh and fcc Pt.", "Our list of phases has no other structure of this formula, so none was compared.", "r²SCAN can give a metal moments that are too large, or that the real one lacks, and can choose the wrong order."], "structure": {"cell": {"a": 14.054, "b": 3.889, "c": 6.187, "beta": 105.53}, "sites": [["V", "2a", 0, 0, 0], ["Rh", "4i", 0.276, 0, 0.3715], ["Pt", "4i", 0.0912, 0, 0.4415], ["Pt", "4i", 0.1808, 0, 0.9123], ["Pt", "4i", 0.3666, 0, 0.822], ["Pt", "4i", 0.4543, 0, 0.2683]], "relaxed_in": "r²SCAN", "before_relaxation": {"source": "a calculated one from the Alexandria database", "space_group": "C2/m", "cell": {"a": 14.124, "b": 3.924, "c": 6.232, "beta": 105.59}, "sites": [["V", "2a", 0, 0, 0], ["Rh", "4i", 0.2761, 0, 0.3721], ["Pt", "4i", 0.0909, 0, 0.4406], ["Pt", "4i", 0.1803, 0, 0.9107], ["Pt", "4i", 0.3669, 0, 0.8244], ["Pt", "4i", 0.4551, 0, 0.2676]]}}, "values": {"formation_energy_eV_per_atom": -0.228, "energy_above_hull_meV_per_atom": 21, "cohesive_energy_eV_per_atom": 5.77, "band_gap_eV": 0.0, "states_at_fermi_level_per_eV_per_atom": 1.12, "unenhanced_sommerfeld_coefficient_mJ_per_K2_per_mol_of_atoms": 2.63, "density_g_per_cm3": 18.52, "volume_Å3_per_atom": 14.81, "magnetic_order": "ferrimagnetic", "kind_of_order_is_decided_in_this_method": true, "net_moment_μB_per_formula_unit": 1.45, "formation_energy_with_spin_orbit_eV_per_atom": -0.221, "band_gap_with_spin_orbit_eV": 0.0, "states_at_fermi_level_with_spin_orbit_per_eV_per_atom": 1.14, "dimensions_of_bonding": 3, "is_polar": false, "nearest_neighbours_Å": {"V–Pt": 2.69, "Pt–Pt": 2.7, "Rh–Pt": 2.73}, "neighbours": {"V": "12 Pt (2 at 2.69, 4 at 2.72 and 6 at 2.74 Å) [cuboctahedron]", "Rh": "10 Pt at 2.73 to 2.82 Å and 2 Rh at 2.73 Å [cuboctahedron]", "Pt1": "1 V at 2.69 Å, 8 Pt at 2.70 to 2.85 Å and 3 Rh (2 at 2.73 and 1 at 2.74 Å) [cuboctahedron]", "Pt2": "1 V at 2.74 Å, 8 Pt at 2.74 to 2.85 Å and 3 Rh (2 at 2.79 and 1 at 2.80 Å) [cuboctahedron]", "Pt3": "7 Pt at 2.70 to 2.81 Å, 2 V at 2.72 Å and 3 Rh (1 at 2.74 and 2 at 2.82 Å) [cuboctahedron]", "Pt4": "9 Pt at 2.71 to 2.83 Å, 2 V at 2.74 Å and 1 Rh at 2.75 Å [cuboctahedron]"}, "shortest_distances_of_other_pairs_Å": {"V–V": 3.89, "V–Rh": 3.94}, "lowest_mixture_of_other_formulas": [{"formula": "VPt8", "space_group": "I4/mmm", "share_of_atoms": 0.545, "formation_energy_eV_per_atom": -0.294, "structure_is_from": "the Materials Project"}, {"formula": "VRh4Pt4", "space_group": "I4/mmm", "share_of_atoms": 0.273, "formation_energy_eV_per_atom": -0.308, "structure_is_from": "our own calculations"}, {"formula": "RhPt2", "space_group": "Immm", "share_of_atoms": 0.182, "formation_energy_eV_per_atom": -0.028, "structure_is_from": "Alexandria"}], "energy_above_that_mixture_meV_per_atom": 21}, "run_times": {"relaxation_and_ground_state": ["The learned potential PET-OMat, first guess at the structure, which DFT may not use (11 atoms): 8 s on 4 vCPUs (AMD EPYC).", "r²SCAN single point, 2 runs (11 atoms, 72 k-points, spin-polarised): 61 to 69 s each on 4 vCPUs (AMD EPYC).", "r²SCAN single point (11 atoms, 336 k-points, spin-polarised, light settings): 1.9 min on 16 vCPUs (AMD EPYC).", "r²SCAN relaxation, 4 runs (11 atoms): from 13 s (240 k-points, 5 steps) to 28 s (240 k-points, spin-polarised, 5 steps) on 16 vCPUs (AMD EPYC), summing to 81 s.", "r²SCAN single point (11 atoms, 336 k-points, light settings): 22 s on 4 vCPUs (AMD EPYC).", "r²SCAN single point, 12 runs (11 atoms): from 13 s (336 k-points, spin-polarised, light settings) to 33 s (600 k-points, spin-polarised) on 16 vCPUs (AMD EPYC), summing to 4.1 min.", "r²SCAN single point with band energies (11 atoms, 600 k-points, bands at 372 k-points, spin-polarised): 50 s on 16 vCPUs (AMD EPYC).", "r²SCAN single point with density of states (11 atoms, 135 k-points, 1,080-point k-mesh for the density of states, spin-polarised): 19 s on 16 vCPUs (AMD EPYC).", "r²SCAN+SOC single point with density of states (11 atoms, 135 k-points, 1,080-point k-mesh for the density of states): 91 s on 16 vCPUs (AMD EPYC).", "Together these used 2.8 vCPU-hours."]}}